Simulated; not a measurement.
{"formula": "AlTi4N3", "space_group": "P6_3/mmc", "property": "the elastic constants, and the bulk, shear and Young's moduli", "method": {"name": "small strains, starting from the crystal as relaxed in revPBE", "program": "our DFT code", "run_in": "revPBE", "as_run": ["Our DFT code strained the relaxed crystal, in revPBE."], "in_general": "The cell is strained slightly along each independent direction, its atoms are relaxed, and the elastic constants are read from the stresses, in the ground state's own method and magnetic order. The moduli are Hill's means for a dense polycrystal at 0 K. They say how a perfect crystal gives at first, and nothing of when it yields or breaks. Our DFT code, VASP or ABINIT gives the forces and stresses, and our own scripts fit the constants to them. Outside our DFT code they also relax the atoms, and they correct VASP's stress for its cutoff."}, "notes": ["Our DFT code strained the relaxed crystal, in revPBE."], "values": {"bulk_modulus_in_GPa": 190, "shear_modulus_in_GPa": 146, "Young's_modulus_in_GPa": 350}, "structure": {"cell": {"a": 3.007, "c": 23.588}, "sites": [["Al", "2c", "1/3", "2/3", 0.25], ["Ti", "4e", 0, 0, 0.1541], ["Ti", "4f", "1/3", "2/3", 0.0539], ["N", "2a", 0, 0, 0], ["N", "4f", "1/3", "2/3", 0.6054]], "relaxed_in": "revPBE", "starting_structure": "a measured one from the Crystallography Open Database"}, "notes_on_the_results": {"notes": ["Elastic constants in GPa (atoms relaxed under strains of about 2%, x along a and y in the plane of a and b): C₁₁ = 392, C₁₂ = 95.7, C₁₃ = 96.8, C₃₃ = 354, C₄₄ = 151.", "A polycrystal, by Hill's mean: bulk modulus 190 GPa, shear modulus 146 GPa, Young's modulus 350 GPa, Poisson's ratio 0.19."]}, "run_times": {"this_calculation": ["Our DFT code, revPBE relaxation in a fixed cell for the elastic constants, 4 runs (16 atoms, 1,452 k-points, 5 steps): 23 to 98 s each on 16 vCPUs, summing to 4.1 min."]}}